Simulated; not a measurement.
{"material": "amorphous Hf₇₅Si₉Zr₉Ta₇ oxide", "family": "optical oxide films and glasses", "design": {"base": "Hf", "second": "Zr", "second_percent": 9, "third": "Ta", "third_percent": 7, "fourth": "Si", "fourth_percent": 9}, "nominal_atomic_percent": {"Hf": 24.71, "O": 67.05, "Si": 2.97, "Ta": 2.31, "Zr": 2.97}, "method": "The learned potential PET-MAD-S 1.6 cooled 6 melts of about 99 atoms (starting temperature 4200 to 4400 K) at 93 to 98 K/ps, with its pressure corrected to DFT's, to 45% of their starting temperature, and then to 300 K in a few ps. r²SCAN+rVV10 then relaxed each glass's atoms and volume at 0 K. Springs kept the hot anions from pairing. So fast a quench leaves more disorder than a real glass has, and the composition may really crystallise or unmix. VASP then calculated the cells in r²SCAN+rVV10 at one k-point, without spin. A cell counts as relaxed if no force is over 0.15 eV/Å. A learned potential proposes how the ions follow a strain or a field, and directions in which it slides are pinned. That can leave one cell's modulus a fifth too high. The moduli are Voigt's averages, an upper bound. Neighbours are counted within 1.32 times the cation's usual distance to its three nearest anions, and their means are over the cations. The mean bond length averages each kind of bond's median. The formation energy is from the elements' crystals and molecules, whose runs had their own cutoff and k-meshes, with no correction. The electrons' responses are plain r²SCAN's. The spectrum is of independent electrons on a finer mesh, with the empty bands raised by HSE06's shift. Tauc's line is fitted where α is 30,000 to 200,000 per cm, and no gap is given where it ends well below the cells' lowest transitions. The index is at 633 nm, from ε∞ in a finite field, with that spectrum's dispersion.", "check_against_measurements": {"summary": "Against measurements on dense films and bulk glasses of oxides and oxynitrides, this method's mean error, and its root-mean-square error in a change, were: density 1% low and 5% (45 cases); Young's modulus 18% low and 21% (29 cases); index 1% high and 3% (34 cases); dielectric constant κ 3% low and 37% (76 cases); Tauc gap 13% low and 23% (31 cases, and 1 with no value). Over amorphous materials of all sorts, they were 1% high and 2% for 50 bond lengths, and 1% high and 13% for 53 coordination numbers. No formation energy or thermal conductivity was compared.", "properties": {"density": {"bar": "met", "least_change_taken_as_resolved": "12%"}, "Young's modulus": {"bar": "missed, with an error in a change of 21% (23% among films), against a bar of 11% and 64% for predicting no change", "least_change_taken_as_resolved": "26%"}, "refractive index": {"bar": "missed, with an error in a change of 4.1% among films, against a bar of 3.5% and 19% for predicting no change", "least_change_taken_as_resolved": "7%"}, "dielectric constant κ": {"bar": "missed, with an error in a change of 37% (45% among films), against a bar of 15% and 90% for predicting no change", "least_change_taken_as_resolved": "57%"}, "Tauc gap": {"bar": "missed, with an error in a change of 23%, against a bar of 9% and 39% for predicting no change", "least_change_taken_as_resolved": "26%"}, "mean bond length": {"bar": "missed, with an error in a change of 2.7% among films, against a bar of 2% and 22% for predicting no change", "least_change_taken_as_resolved": "4%"}, "mean coordination number": {"bar": "missed, with an error in a change of 13% (15% among films), against a bar of 10% and 69% for predicting no change", "least_change_taken_as_resolved": "17%"}}}, "density_g_per_cm3": {"mean": 8.461, "standard_error": 0.067, "cells": 6}, "youngs_modulus_gpa": {"mean": 141.112, "standard_error": 8.27, "cells": 6}, "refractive_index": {"mean": 2.069, "standard_error": 0.011, "cells": 4}, "static_dielectric_constant": {"mean": 18.422, "standard_error": 0.986, "cells": 4}, "tauc_gap_ev": {"mean": 5.216, "standard_error": 0.035, "cells": 4}, "mean_coordination": {"mean": 6.195, "standard_error": 0.052, "cells": 6}, "mean_bond_length_angstrom": {"mean": 2.075, "standard_error": 0.004, "cells": 6}, "formation_energy_ev_per_atom": {"mean": -3.598, "standard_error": 0.008, "cells": 6}, "reuss_lower_bound_on_youngs_modulus_gpa": 127.349, "neighbours": {"Hf": {"O": {"number": 6.438, "median_distance_angstrom": 2.107}}, "O": {"Hf": {"number": 2.368, "median_distance_angstrom": 2.107}, "Si": {"number": 0.176, "median_distance_angstrom": 1.637}, "Ta": {"number": 0.212, "median_distance_angstrom": 1.995}, "Zr": {"number": 0.287, "median_distance_angstrom": 2.138}}, "Si": {"O": {"number": 4.118, "median_distance_angstrom": 1.637}}, "Ta": {"O": {"number": 6.0, "median_distance_angstrom": 1.995}}, "Zr": {"O": {"number": 6.333, "median_distance_angstrom": 2.138}}}, "spectrum": {"note": "Near and below the gap it includes the defect states that so fast a quench leaves.", "photon_energy_ev": [4.2, 4.7, 5.2, 5.7, 6.2, 6.7, 7.2, 7.7, 8.2], "epsilon_2": [0.0, 0.001, 0.049, 0.281, 0.985, 2.235, 3.506, 4.617, 5.027]}, "notes_on_the_results": {"remarks": ["HSE06's highest filled and lowest empty levels at Γ, which may be a defect's, lie 5.22, 4.98, 4.74, 5.11 eV apart in the cells. It puts the six levels on each side of the gap 1.12 eV further apart, on average, than r²SCAN does.", "Tauc's line is fitted to the cells' mean r²SCAN spectrum of independent electrons, raised by that much, where α is 30,000 to 200,000 cm⁻¹. α first reaches 10,000 cm⁻¹ at 5.35 eV and 100,000 cm⁻¹ at 6.15 eV.", "The cells' own indices are 2.037, 2.083, 2.086, 2.071, and those cells' mean density is 8.480 g/cm³."]}, "run_times": ["melt and quench on the learned potential PET-MAD-S 1.6 (with VASP's single points, to correct its pressure), 6 runs (97 to 101 atoms): 3,054 to 8,871 s each on 4 vCPUs (AMD EPYC, Intel Xeon).", "r²SCAN+rVV10 relaxation in VASP, 6 runs (97 to 101 atoms): 237 to 533 s each on 16 vCPUs (AMD EPYC, Intel Xeon).", "r²SCAN response to a field in VASP, 4 runs (97 to 100 atoms): 879 to 2,095 s each on 16 vCPUs (AMD EPYC).", "r²SCAN+rVV10 force constants in VASP, 4 runs (97 to 100 atoms): 489 to 1,991 s each on 16 vCPUs (AMD EPYC, Intel Xeon).", "r²SCAN+rVV10 elastic constants in VASP, 6 runs (97 to 101 atoms): 714 to 1,346 s each on 16 vCPUs (AMD EPYC, Intel Xeon).", "HSE06 levels in VASP, 4 runs (97 to 100 atoms): 195 to 308 s each on 16 vCPUs (AMD EPYC, Intel Xeon).", "r²SCAN optical spectrum in VASP, 4 runs (97 to 100 atoms): 446 to 883 s each on 16 vCPUs (AMD EPYC, Intel Xeon)."]}